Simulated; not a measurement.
{"formula": "Cs2KCu2Cl6", "space_group": "C2/m", "property": "Bader charges", "method": {"name": "r²SCAN+U+rVV10 (U = 3 eV on Cu), with Bader's analysis of the density", "program": "our DFT code", "known_error": "In our tests on over 100 crystals, our DFT code's and VASP's mean charges of an element differed by 0.01 e in the median, and by about 0.3 e at most, in perchlorates, where our DFT code's match a calculation with all the electrons."}, "notes": ["A Bader charge is not an oxidation state: in a salt it's usually smaller, and in an alloy it also counts how the atoms share the space.", "Our own script averages the atoms' charges, and gives any maximum of the density on a bond between two like atoms of a non-metal or metalloid to those atoms.", "Electrons between the atoms, as in an electride, count as an atom's unless the density has a maximum there.", "The remaining notes are on the crystal's structure and ground state.", "r²SCAN+U+rVV10 can choose the wrong magnetic order, or give one to a crystal that really has none."], "caution": "The crystal's structure or ground state is in some doubt; see the notes after the results.", "values": {"mean_charges_e": {"Cs": 0.88, "K": 0.85, "Cu": 0.75, "Cl": -0.69}, "mean_basin_volumes_Å3": {"Cs": 39.0, "K": 20.6, "Cu": 15.4, "Cl": 34.2}}, "structure": {"cell": {"a": 13.094, "b": 7.21, "c": 8.141, "beta": 117.12}, "sites": [["Cs", "4i", 0.2197, 0, 0.7121], ["K", "2a", 0, 0, 0], ["Cu", "4i", 0.4469, 0, 0.2977], ["Cl", "4i", 0.2596, 0, 0.1755], ["Cl", "8j", 0.0524, 0.2547, 0.3233]], "relaxed_in": "r²SCAN+U+rVV10 (U = 3 eV on Cu)", "starting_structure": "a calculated one from the Alexandria database"}, "ground_state": {"method": "r²SCAN+U+rVV10", "program": "our DFT code", "energy_above_hull_meV_per_atom": 64, "magnetic_order": "ferromagnetic", "kind_of_order_is_decided_in_this_method": false}, "notes_on_the_results": {"notes": ["The basins leave out 2% of the cell, where the density is under 0.001 electrons per bohr³.", "The remaining notes are on the crystal's structure and ground state.", "The magnetic order is undecided, since the lowest states are too close to rank with confidence.", "The ground state's Fermi level lies about 0.2 eV above a gap of about 0.7 eV, with 1 electron between them for every 11 atoms, and about 0.2 eV below a gap of about 3.5 eV, with 1 hole between them for every 11 atoms.", "The crystal comes out as a metal with its U, which suits insulators: a U favours moments, and an order of charges or orbitals that would open a gap can be missed."]}, "run_times": {"this_property": ["Our DFT code, r²SCAN+U+rVV10 single point with Bader charges (11 atoms, 384 k-points, spin-polarised): 39 s on 16 vCPUs (AMD EPYC)."]}}